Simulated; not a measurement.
{"formula": "C10H16Cu3N10Zn", "space_group": "P-1", "property": "effective masses", "method": {"name": "r²SCAN+rVV10 without spin–orbit coupling or phonons, as the bare bands' conductivity masses, averaged over each edge's carriers at 300 K", "program": "The DFT code and BoltzTraP2 26.3.1"}, "notes": ["A carrier's mass is the harmonic mean over directions.", "The distance to the next band is the least at one k-point, among the states within 0.1 eV of the edge.", "A density-of-states mass is that of one band with both spins which would hold as many carriers.", "The moments are held in their order, which a real crystal may have lost at 300 K. Another order, even of nearly the same energy, can halve or double a heavy mass.", "Values are capped at 50 mₑ. A heavier mass is only rough, and the interpolation's noise can make it far too light.", "Coordinates of k are in the reciprocal axes of the conventional cell.", "The remaining notes are on the crystal's structure and ground state.", "Without a U, the gap in r²SCAN+rVV10 of a compound with moments on an open d shell can be several times too narrow.", "r²SCAN+rVV10 can choose the wrong magnetic order, or give one to a crystal that really has none."], "caution": "Some of these results are doubtful; see the notes after them.", "structure": {"cell": {"a": 8.417, "b": 9.877, "c": 10.796, "alpha": 87.14, "beta": 84.4, "gamma": 67.2}, "sites": [["Cu", "1a", 0, 0, 0], ["Cu", "1b", 0, 0, 0.5], ["Cu", "2i", 0.3362, 0.3206, 0.1808], ["Cu", "2i", 0.4578, 0.8427, 0.6655], ["Zn", "2i", 0.2987, 0.4124, 0.7321], ["C", "2i", -0.003, 0.7186, 0.4605], ["C", "2i", 0.0875, 0.6938, 0.9802], ["C", "2i", 0.1002, 0.4214, 0.2423], ["C", "2i", 0.1851, 0.6985, 0.4416], ["C", "2i", 0.2171, 0.7081, 0.0612], ["C", "2i", 0.2213, 0.9397, 0.721], ["C", "2i", 0.3488, 0.3161, 0.0039], ["C", "2i", 0.3952, 0.0983, 0.2323], ["C", "2i", 0.442, 0.2279, 0.494], ["C", "2i", 0.4998, 0.3868, 0.2444], ["N", "2i", 0.048, 0.5181, 0.7321], ["N", "2i", 0.0704, 0.1706, 0.0087], ["N", "2i", 0.0932, 0.156, 0.4555], ["N", "2i", 0.0798, 0.9946, 0.7669], ["N", "2i", 0.1896, 0.842, 0.4013], ["N", "2i", 0.2365, 0.8477, 0.0275], ["N", "2i", 0.3469, 0.0061, 0.2116], ["N", "2i", 0.3388, 0.3232, 0.8967], ["N", "2i", 0.384, 0.286, 0.5888], ["N", "2i", 0.4189, 0.5471, 0.7309], ["H", "2i", -0.0179, 0.6191, 0.4975], ["H", "2i", 0.0619, 0.2531, 0.6277], ["H", "2i", 0.06, 0.596, 0.0053], ["H", "2i", 0.0717, 0.1874, 0.3652], ["H", "2i", 0.1396, 0.6852, 0.8831], ["H", "2i", 0.1444, 0.1591, 0.0808], ["H", "2i", 0.1457, 0.1742, 0.9299], ["H", "2i", 0.1681, 0.7126, 0.1592], ["H", "2i", 0.1528, 0.8696, 0.3132], ["H", "2i", 0.2236, 0.1201, 0.4587], ["H", "2i", 0.2465, 0.6678, 0.5292], ["H", "2i", 0.2566, 0.6122, 0.3744], ["H", "2i", 0.2927, 0.8801, 0.0941], ["H", "2i", 0.31, 0.8423, 0.4017], ["H", "2i", 0.3149, 0.8354, 0.9472], ["H", "2i", 0.3403, 0.6137, 0.0501]], "relaxed_in": "r²SCAN+rVV10", "starting_structure": "a measured one from the Crystallography Open Database"}, "values": {"electron_mass_mₑ": "over 50", "electron_masses_by_direction_mₑ": {"at 14° from b": 28, "at 15° from the normal to the bc plane": "over 50", "normal to the ab plane": "over 50"}, "electron_density_of_states_mass_mₑ": 8.0, "effective_density_of_conduction_states_at_300_K_per_cm3": 5.6e+20, "conduction_bottom_at": "zone-boundary point k = (0.5, 0, 0)", "distance_to_the_next_conduction_band_of_its_spin_eV": 0.35, "distance_to_the_conduction_bottom_of_the_other_spin_eV": 1.27, "hole_mass_mₑ": 41, "hole_masses_by_direction_mₑ": {"at 17° from the normal to the ac plane": 16, "at 17° from a": "over 50", "normal to the ab plane": "over 50"}, "hole_density_of_states_mass_mₑ": 8.0, "effective_density_of_valence_states_at_300_K_per_cm3": 5.7e+20, "valence_top_at": "zone-boundary point k = (0, 0.5, 0.5)", "distance_to_the_next_valence_band_of_its_spin_eV": 0.27, "distance_to_the_valence_top_of_the_other_spin_eV": 0.38}, "ground_state": {"method": "r²SCAN+rVV10", "program": "dft", "energy_above_hull_meV_per_atom": 186, "magnetic_order": "ferromagnetic", "kind_of_order_is_decided_in_this_method": false}, "notes_on_the_results": {"notes": ["Electrons, whose edge lies at the zone-boundary point k = (0.5, 0, 0): 27.5 mₑ at 14° from b, 77 at 15° from the normal to the bc plane and 20000 normal to the ab plane, with a harmonic mean of 61. Their density-of-states mass, that of one band with both spins which would hold as many carriers as all their valleys do, is 7.95 mₑ. At the edge's own wavevector, the next band of its spin lies 0.39 eV higher. Among the states within 0.1 eV of the edge, that vertical distance falls to about 0.35 eV. The other spin's edge lies about 1.27 eV higher.", "Holes, whose edge lies at the zone-boundary point k = (0, 0.5, 0.5): 15.6 mₑ at 17° from the normal to the ac plane, 100 at 17° from a and 22000 normal to the ab plane, with a harmonic mean of 40.6. Their density-of-states mass, that of one band with both spins which would hold as many carriers as all their valleys do, is 7.99 mₑ. At the edge's own wavevector, the next band of its spin lies 0.29 eV lower. Among the states within 0.1 eV of the edge, that vertical distance falls to about 0.27 eV. The other spin's edge lies about 0.38 eV lower.", "HSE06 puts the conduction bottom at zone-boundary point k = (0.5, 0, 0.5), so the electrons' masses may differ from these.", "HSE06 puts the valence top at zone-boundary point k = (0.5, 0, 0), so the holes' masses may differ from these.", "The gap of these bands, 1.47 eV, is well under HSE06's, 3.59, but HSE06 can overstate the gaps of such compounds, so either may be the nearer.", "The remaining notes are on the crystal's structure and ground state.", "Its volume ends 6% smaller than in the measured structure from which it began.", "The magnetic order is undecided, since the lowest states are too close to rank with confidence."], "on_the_method": {"known_error": "We have no test on magnets or on bands as narrow as its electrons' and holes', whose masses depend strongly on the functional, and whose real carriers often hop as small polarons."}}, "run_times": {"this_property": ["r²SCAN+rVV10 single point with band energies, 6 runs (80 atoms, 64 k-points, spin-polarised): from 95 s (bands at 38 k-points) to 4.1 min (bands at 160 k-points) on 16 vCPUs (AMD EPYC), summing to 19 min.", "BoltzTraP2, band interpolation and Boltzmann transport (80 atoms, 5 bands, 58 irreducible k-points): 2 s on 4 vCPUs (AMD EPYC).", "Together these used 5.2 vCPU-hours."]}}